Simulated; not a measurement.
{"formula": "Ag4MnGe2S7", "space_group": "Cc", "property": "refractive index and optical absorption", "method": {"name": "r²SCAN by independent particles, moved to HSE06's gap, without excitons, local fields, phonons or spin–orbit coupling", "program": "dft", "known_error": "We have no test on magnets, and in our tests on 54 other crystals with direct gaps over 1.2 eV, it missed the refractive index measured below the gap by 3% on average."}, "notes": ["In a magnet one shift for all transitions is crude, and those within an ion's own shell, which colour many such crystals, are missing.", "The onsets share the error of HSE06's gap. In our tests on eight chalcogenides of divalent manganese, HSE06 missed the measured gap by 0.3 eV on average, and was about 1 eV too narrow in the one oxide.", "The remaining notes are on the crystal's structure and ground state.", "r²SCAN can choose the wrong magnetic order, or give one to a crystal that really has none."], "caution": "The crystal's structure or ground state is in some doubt; see the notes after the results.", "values": {"refractive_index_at_long_wavelengths": 2.49, "electronic_permittivity": 6.22, "refractive_index_at_589_nm": 2.75, "refractive_index_at_589_nm_by_polarisation": {"at 5° from b": 2.71, "at 25° from c": 2.72, "at 28° from a": 2.82}, "birefringence_at_long_wavelengths": 0.062, "birefringence_at_589_nm": 0.119, "abbe_number": null, "onset_of_direct_absorption_at_1_per_μm_eV": 2.25, "onset_above_band_gap_eV": 0.09, "onset_of_direct_absorption_at_10_per_μm_eV": 2.87, "direct_absorption_at_589_nm_per_μm": 0, "efficiency_of_an_ideal_solar_cell_0.5_μm_thick_by_direct_absorption_percent": 17.0}, "structure": {"cell": {"a": 17.499, "b": 6.776, "c": 10.463, "beta": 93.29}, "sites": [["Ag", "4a", 0, 0.1222, 0], ["Ag", "4a", 0.0596, 0.3164, 0.3444], ["Ag", "4a", 0.2143, 0.3017, 0.0687], ["Ag", "4a", 0.2771, 0.1676, 0.4489], ["Mn", "4a", 0.4307, 0.1805, 0.1574], ["Ge", "4a", 0.1408, 0.1731, 0.7396], ["Ge", "4a", 0.3533, 0.3265, 0.7943], ["S", "4a", 0.0495, 0.2073, 0.582], ["S", "4a", 0.1042, 0.3332, 0.9072], ["S", "4a", 0.1745, 0.135, 0.2705], ["S", "4a", 0.245, 0.3348, 0.6575], ["S", "4a", 0.3353, 0.1785, 0.9788], ["S", "4a", 0.3846, 0.3615, 0.3368], ["S", "4a", 0.4443, 0.1753, 0.6916]], "relaxed_in": "r²SCAN", "starting_structure": "a guess, made by putting other elements into another crystal's structure, and relaxing or resizing it with learned potentials"}, "ground_state": {"method": "r²SCAN", "program": "dft", "energy_above_hull_meV_per_atom": 1, "magnetic_order": "antiferromagnetic"}, "notes_on_the_results": {"notes": ["Every transition is moved up by 0.74 eV, which makes the least direct gap 2.16 eV, as in HSE06. That is also its band gap.", "The transition across r²SCAN's least direct gap is weak: its Kane energy 2|p|²/m is 0.80 eV, as a mean over polarisations. The first transition at that point whose mean Kane energy is 1 eV or more lies 0.08 eV higher.", "Some polarisation reaches 1 per μm at 2.19 eV, and at 2.33 eV all of them do, a spread of 0.13 eV. The first polarisation lies at 9° from a and the last at 11° from c, 71° apart.", "Up to 9 eV, the mean ε₂, smoothed by 0.1 eV, has peaks of 6.5 at 5.2 eV and 6.8 at 7.9 eV.", "The mean index rises by 0.2419 from 656 to 486 nm, for an Abbe number of 7.3, which doesn't count, since the crystal absorbs at or near those wavelengths.", "Sunlight (AM1.5G) offers 11.4 mA/cm² above the band gap of 2.16 eV, of which a film 500 nm thick on a mirror, with no reflection at its front, absorbs 10.0. With only the radiative loss of a perfect absorber with that gap, a film's efficiency would be 17.0%.", "The remaining notes are on the crystal's structure and ground state.", "Without a U, the gap in r²SCAN of a compound with moments on an open d shell can be several times too narrow."]}, "run_times": {"this_property": ["HSE06 single point with band energies (56 atoms, 4 k-points, bands at 1 k-point, spin-polarised): 1.9 min on 32 vCPUs (AMD EPYC).", "r²SCAN single point with independent-particle optics (56 atoms, 40 k-points, 572 bands, k·p interpolation between the k-points, spin-polarised): 6.6 min on 32 vCPUs (AMD EPYC).", "r²SCAN single point with independent-particle optics (56 atoms, 40 k-points, 1 k-point for the optics, 99 empty bands, spin-polarised): 17 min on 16 vCPUs (AMD EPYC).", "Together these used 9.0 vCPU-hours."]}}